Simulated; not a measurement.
{"material": "amorphous Ta₈₄Si₁₆ oxide", "nominal_atomic_percent": {"O": 70.76, "Si": 4.68, "Ta": 24.56}, "how_its_cells_were_made": "The learned potential PET-MAD-S 1.6 cooled 6 melts of about 98 atoms (starting temperature 4100 to 4400 K) at 90 to 98 K/ps, with its pressure corrected to DFT's, to 45% of their starting temperature, and then to 300 K in a few ps. VASP, in r²SCAN+rVV10 without spin, then relaxed each glass's atoms and volume at 0 K. Springs kept the hot anions from pairing. So fast a quench leaves more disorder than a real glass has, and the composition may really crystallise or unmix.", "cell": "Number 3 of 6. One cell's values scatter about the glass's.", "atoms_in_the_cell": {"O": 70, "Si": 5, "Ta": 24}, "structure": {"method": "A learned potential's quench, last relaxed in r²SCAN+rVV10 by our DFT code.", "cubic_cell_side_angstrom": 11.321, "positions_angstrom": {"O": [[10.16, 0.95, 2.82], [5.74, 3.71, 10.23], [3.19, 3.07, 5.27], [8.51, 5.6, 0.81], [5.15, 0.38, 9.24], [7.17, 4.68, 7.99], [1.63, 10.52, 8.86], [0.85, 6.95, 3.96], [10.69, 6.42, 10.39], [4.04, 9.69, 7.67], [10.38, 5.09, 4.22], [8.66, 4.06, 10.23], [9.03, 9.96, 2.36], [1.51, 6.4, 8.76], [7.42, 9.31, 4.72], [10.9, 2.6, 5.44], [5.7, 8.12, 9.08], [2.1, 9.05, 5.83], [2.77, 6.26, 6.44], [0.73, 11.31, 6.3], [6.34, 7.19, 6.55], [2.51, 4.06, 7.98], [9.35, 0.18, 5.5], [6.21, 7.59, 3.45], [8.35, 3.35, 3.51], [1.36, 4.41, 3.49], [6.7, 10.64, 7.1], [8.71, 0.78, 0.41], [8.23, 7.21, 8.56], [6.33, 5.45, 4.37], [7.27, 2.89, 1.0], [7.32, 10.22, 9.83], [10.14, 4.16, 7.97], [0.91, 8.53, 10.37], [3.15, 0.76, 6.89], [0.54, 5.18, 6.51], [3.84, 4.68, 3.12], [9.08, 9.78, 7.9], [8.64, 7.48, 3.45], [8.95, 8.14, 6.19], [10.33, 10.52, 10.0], [4.58, 7.22, 1.17], [4.85, 9.65, 10.69], [1.5, 1.5, 3.95], [9.96, 3.32, 1.36], [8.53, 3.15, 6.35], [4.99, 0.44, 4.88], [0.04, 10.39, 1.17], [5.94, 10.08, 2.65], [3.34, 1.85, 10.21], [4.23, 2.03, 2.93], [1.96, 2.68, 1.5], [6.0, 2.78, 5.26], [0.8, 1.12, 10.61], [3.7, 7.34, 3.88], [7.28, 1.11, 3.07], [4.84, 2.67, 7.73], [5.18, 0.69, 1.04], [2.6, 10.74, 0.19], [2.92, 4.23, 10.57], [0.18, 3.86, 10.67], [7.16, 8.39, 0.84], [11.29, 10.36, 3.84], [11.23, 5.77, 1.74], [6.01, 5.14, 1.61], [6.41, 6.28, 10.46], [4.72, 5.53, 8.51], [8.54, 1.54, 8.81], [8.48, 5.51, 5.66], [10.82, 7.84, 8.18]], "Si": [[1.82, 5.41, 7.5], [0.36, 7.3, 9.47], [9.29, 8.15, 7.83], [0.28, 5.56, 3.29], [10.48, 10.68, 2.48]], "Ta": [[7.48, 8.94, 2.66], [8.3, 10.17, 6.16], [10.23, 5.03, 0.3], [4.17, 0.25, 10.93], [5.66, 10.05, 8.59], [1.67, 2.78, 11.02], [4.13, 3.82, 9.16], [5.55, 0.6, 3.05], [2.65, 2.99, 3.33], [10.3, 4.26, 5.93], [8.72, 0.07, 10.02], [0.83, 10.47, 10.74], [2.32, 7.39, 5.03], [4.97, 6.1, 2.85], [7.55, 7.09, 4.93], [4.39, 1.95, 6.05], [5.66, 7.94, 11.17], [7.39, 3.9, 4.94], [11.31, 0.75, 4.81], [8.72, 2.1, 1.94], [2.31, 10.47, 7.18], [7.0, 4.53, 0.13], [8.54, 3.45, 8.44], [6.41, 6.44, 8.27]]}}, "density": {"method": "The volume that VASP's r²SCAN+rVV10 gave after the learned potential's quench.", "known_error": "It was 4% from the measured density (root mean square) in 45 oxide glasses and dense films.", "g_per_cm3": 6.41}, "thermal_conductivity": {"method": "Calculated by the harmonic theory of Allen and Feldman, in r²SCAN+rVV10 without spin, by our plane-wave PAW DFT code. That relaxed the cell's atoms again at its volume, to 0.003 eV/Å, and found its force constants by perturbation theory, at 500 eV and Γ. They were interpolated to 4×4×4 wavevectors, with the long-ranged forces of the Born charges. A mode's diffusivity sums its couplings to the others by the heat flux, and we gave that sum's delta function a Gaussian's standard deviation of 1.1 meV, which is four spacings of the lower half of the modes. The modes have Bose–Einstein statistics, and the structure is frozen at every temperature. Anharmonicity, the long free paths of sound waves, any electrons' heat and a film's interfaces are left out.", "known_error": "It usually reads low, and it failed its check on films. For about 55 bulk oxide glasses at room temperature, it gave a median 0.8 of the measured value, and 0.65 to 1.1 for eight in ten. About a quarter of those were measured as diffusivities, which we multiplied by our own heat capacities. For 19 oxide and nitride films the median was 0.8 too, but that range was 0.5 to 1.6, and it predicted the changes between one laboratory's films no better than assuming none. In–Zn and In–Ga–Zn oxides read 0.45 to 0.75, and no oxide of Hf or Zr could be checked. Other temperatures are nearly unchecked, and the cold values can be much lower still, as Si₃N₄'s was at 100 K.", "at_300_k_w_per_m_k": 0.624, "along_x_y_and_z_at_300_k_w_per_m_k": [0.625, 0.597, 0.65], "by_temperature_w_per_m_k": {"100 K": 0.338, "150 K": 0.448, "200 K": 0.524, "250 K": 0.581, "300 K": 0.624, "400 K": 0.683, "500 K": 0.719, "600 K": 0.742}}, "dielectric_response": {"method": "Perturbation theory in r²SCAN+rVV10 by our DFT code, on a shifted 2×2×2 mesh, with the ions' part from the harmonic modes at Γ. One soft mode can dominate that part in a cell.", "known_error": "These weren't themselves checked against measurements. In 356 oxide cells both constants were a median 2% above those of a method in VASP, whose static constant erred by about 25% against measured oxides. That one was 1.6 to 1.8 times too high for five of nine films with much La or Zr, and only 0.4 to 0.6 of the four highest measured constants, those of Nb₂O₅, SrTa₂O₆, LaLuO₃ and a bismuth borate.", "electronic_dielectric_constant": 3.8, "static_dielectric_constant": 15.5, "mean_born_charges_e": {"O": -2.39, "Si": 3.95, "Ta": 6.13}}, "run_times": ["r²SCAN+rVV10 relaxation, perturbation theory with a field and Allen–Feldman sums in our DFT code (99 atoms): 636 s on 16 vCPUs (AMD EPYC)."]}